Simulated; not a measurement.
{"formula": "BaSrCa2Te4", "space_group": "P2/m", "property": "electronic permittivity and Born charges", "method": {"name": "HSE06 perturbation theory, with the ions held, on the structure from r²SCAN+rVV10", "program": "dft", "known_error": "In our tests of HSE06 on 19 crystals without moments, the electronic permittivity was typically 2% from the measured one, and at worst 35% too low."}, "notes": ["The indices and the reflectance, at normal incidence, hold well below the gap and above the vibrations, and the polarisability is by Clausius and Mossotti's relation. A single permittivity is a mean over directions, and the single index and the reflectance follow from the mean electronic permittivity. The principal indices are listed lowest first, and the birefringence is their spread.", "Tensors have x along a and y in the plane of a and b, and a Born tensor is that of the atom at its site's listed position, with a row for each direction of the field. An element's sites are numbered in the structure's order.", "The structure's stability wasn't tested in HSE06.", "The values leave out spin–orbit coupling.", "The remaining notes are on the crystal's structure and ground state.", "The gap in r²SCAN+rVV10 is typically 20 to 30% too narrow, by our tests.", "With spin–orbit coupling a gap in r²SCAN+rVV10 is usually too narrow, so it needn't be nearer the real one than the gap without."], "caution": "Some of these results are doubtful; see the notes after them.", "structure": {"cell": {"a": 8.077, "b": 4.66, "c": 8.091, "beta": 109.4}, "sites": [["Ba", "1a", 0, 0, 0], ["Sr", "1e", 0.5, 0.5, 0], ["Ca", "1f", 0, 0.5, 0.5], ["Ca", "1g", 0.5, 0, 0.5], ["Te", "2m", 0.2503, 0, 0.7331], ["Te", "2n", 0.2632, 0.5, 0.2716]], "relaxed_in": "r²SCAN+rVV10", "starting_structure": "a calculated one from the Alexandria database"}, "values": {"electronic_permittivity": 5.56, "refractive_index": 2.36, "principal_refractive_indices": [2.353, 2.355, 2.364], "birefringence": 0.011, "reflectance_below_the_gap": 0.163, "electronic_polarisability_Å3_per_formula_unit": 41.4, "electronic_permittivity_tensor": [[5.55, 0, 0], [0, 5.54, 0], [0, 0, 5.59]], "born_charges_e": [{"site": "Ba", "mean": 2.54, "tensor": [[2.48, 0, 0.02], [0, 2.45, 0], [0.02, 0, 2.7]]}, {"site": "Sr", "mean": 2.41, "tensor": [[2.32, 0, -0.01], [0, 2.34, 0], [-0.02, 0, 2.56]]}, {"site": "Ca1", "mean": 2.36, "tensor": [[2.46, 0, 0.01], [0, 2.42, 0], [0.01, 0, 2.21]]}, {"site": "Ca2", "mean": 2.32, "tensor": [[2.37, 0, -0.01], [0, 2.4, 0], [-0.01, 0, 2.18]]}, {"site": "Te1", "mean": -2.4}, {"site": "Te2", "mean": -2.41, "tensor": [[-2.41, 0, 0], [0, -2.41, 0], [-0.01, 0, -2.42]]}]}, "ground_state": {"method": "r²SCAN+rVV10", "program": "dft", "energy_above_hull_meV_per_atom": 22, "magnetic_order": "none"}, "notes_on_the_results": {"notes": ["Those differ slightly, which adds to the error of any difference between the runs, and can by itself fail a check.", "The field's k-mesh was a little too coarse. So HSE06's response is corrected by two thirds of the change that r²SCAN shows from that mesh to a converged one, since HSE06's electronic permittivity changed by about that share in our tests. Uncorrected, the mean electronic permittivity is 5.41."]}, "run_times": {"this_property": ["HSE06 single point (8 atoms, 16 k-points): 14 s on 16 vCPUs (AMD EPYC).", "HSE06 DFPT permittivity and Born charges with their ground state (8 atoms, 16 k-points): 9.0 min on 16 vCPUs (AMD EPYC).", "r²SCAN DFPT permittivity and Born charges with their ground state (8 atoms, 16 k-points): 1.9 min on 4 vCPUs (AMD EPYC).", "r²SCAN DFPT permittivity and Born charges with their ground state (8 atoms, 54 k-points, further k-points of its own for the field's response): 69 s on 16 vCPUs (Intel Xeon).", "Together these used 2.9 vCPU-hours."]}}